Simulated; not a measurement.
{"formula": "Cs3RbBr4", "space_group": "Cmmm", "property": "spin–orbit splittings at the band edges", "method": {"name": "r²SCAN with spin–orbit coupling", "program": "dft", "known_error": "In our tests on 11 semiconductors with no atom heavier than tellurium, r²SCAN's split-off energies were typically 5% under the measured ones (in Carrier and Wei, arXiv:cond-mat/0403409), while its gaps are usually too narrow, and its spin splittings have had only one test against measurement (Sakano et al., arXiv:1205.3005)."}, "notes": ["The bands, and so the gap, were made self-consistent with spin–orbit coupling, with no atom moved.", "The crystal has an inversion, which with time reversal keeps every level twofold, so no band's spins are split.", "The remaining notes are on the crystal's structure and ground state.", "The gap of a halide in r²SCAN+rVV10 is typically 25 to 35% too narrow, by our tests."], "caution": "Some of these results are doubtful; see the notes after them.", "values": {"r²SCAN_gap_without_the_coupling_eV": 4.95, "r²SCAN_gap_with_the_coupling_eV": 4.78, "valence_top_at": "Γ", "conduction_bottom_at": "Γ", "valence_spin_splitting_meV": 0, "valence_spin_splitting_coefficient_α_eV_Å": 0, "conduction_spin_splitting_meV": 0, "conduction_spin_splitting_coefficient_α_eV_Å": 0}, "structure": {"cell": {"a": 10.101, "b": 14.266, "c": 5.037}, "sites": [["Cs", "2a", 0, 0, 0], ["Cs", "4f", 0.25, 0.25, 0.5], ["Rb", "2b", 0.5, 0, 0], ["Br", "4h", 0.2604, 0, 0.5], ["Br", "4i", 0, 0.2555, 0]], "relaxed_in": "r²SCAN+rVV10", "starting_structure": "a calculated one from the Alexandria database"}, "ground_state": {"method": "r²SCAN+rVV10", "program": "dft", "energy_above_hull_meV_per_atom": 37, "magnetic_order": "none"}, "notes_on_the_results": {"notes": ["Without the coupling, the valence edge at Γ has three levels within 8.1 meV. With it, the second pair of levels there lies 24 meV lower than the first, and the third 101 meV lower. The closest fit to one threefold level has a split-off energy of 88 meV. That doesn't count as a value, since without the coupling another level lies only 81 meV beyond them, and may be among those pairs.", "Without the coupling, the conduction edge isn't a threefold level that lies clear of the other bands, so it gets no split-off energy."]}, "run_times": {"this_property": ["r²SCAN single point, 2 runs (8 atoms): 5 s (32 k-points) and 14 s (120 k-points) on 4 vCPUs (Intel Xeon).", "r²SCAN single point with band energies, 2 runs (8 atoms, 32 k-points): 5 s (bands at 8 k-points) and 11 s (bands at 33 k-points) on 4 vCPUs (Intel Xeon).", "r²SCAN+SOC single point with band energies (8 atoms, 32 k-points, with a search for the band edges over many further k-points): 9 s on 16 vCPUs (AMD EPYC).", "Together these used 4.7 vCPU-minutes."]}}